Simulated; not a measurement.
{"formula": "Ti2Fe2IrPtAl2", "space_group": "P-4m2", "property": "relaxed structure and formation energy", "method": {"name": "r²SCAN", "program": "dft", "known_error": "On magnetic metals in our tests, it missed measured formation enthalpies by 0.08 eV per atom and volumes by 2% on average. Its competing phases and elements may have used any of our builds. Put on one zero, their energies agreed within 0.13 meV per atom in nine of ten, but about one magnetic run in fifty ended in another state."}, "notes": ["A learned potential took the relaxation's first steps, and DFT finished it. No distortion of lower symmetry was looked for, except any that an order of spins or orbitals brings, so the crystal may be unstable against one.", "The values with spin–orbit coupling rest on a further run, with no atom moved and the spins started along c. All the others leave it out.", "The hull is built from a list of measured and predicted phases of these elements, in the same method. Most of those were relaxed by a learned potential and then loosely by DFT, which in a few left the potential's cell as it was.", "In our tests the cohesive energies of 22 transition metals missed by 0.4 eV per atom on average, and a compound carries its elements' errors in proportion.", "The states at the Fermi level are averaged over about 0.1 eV.", "A label such as Fe1 counts that element's sites, in the structure's order.", "Our list of phases has no other structure of this formula, so none was compared.", "r²SCAN puts the magnetic metals Cr, Fe and Co too low in energy beside many of their compounds, so one that has been made can seem unstable, most of all where that element is among its competing phases. In our tests, the formation energies of CoSb, Co₂P, Zr₂Co, HfCo₂, FeGe, FeSi and Cr₃Si lay about 0.1 to 0.2 eV per atom above measured ones, but those of Pt's alloys with Cr or Fe (CrPt₃, FePt, FePt₃ and Fe₃Pt) lay about as far below.", "r²SCAN can give a metal moments that are too large, or that the real one lacks, and can choose the wrong order."], "caution": "Some of these results are doubtful; see the notes after them.", "values": {"formation_energy_eV_per_atom": -0.766, "energy_above_hull_meV_per_atom": 1, "cohesive_energy_eV_per_atom": 5.6, "band_gap_eV": 0.0, "states_at_fermi_level_per_eV_per_atom": 0.23, "unenhanced_sommerfeld_coefficient_mJ_per_K2_per_mol_of_atoms": 0.54, "density_g_per_cm3": 9.93, "volume_Å3_per_atom": 13.55, "magnetic_order": "antiferromagnetic", "kind_of_order_is_decided_in_this_method": true, "net_moment_μB_per_formula_unit": 0.0, "formation_energy_with_spin_orbit_eV_per_atom": -0.762, "band_gap_with_spin_orbit_eV": 0.0, "states_at_fermi_level_with_spin_orbit_per_eV_per_atom": 0.24, "dimensions_of_bonding": 3, "is_polar": false, "nearest_neighbours_Å": {"Ti–Fe": 2.59, "Ti–Ir": 2.59, "Fe–Al": 2.6, "Pt–Al": 2.61}, "neighbours": {"Ti": "4 Fe (2 at 2.59 and 2 at 2.62 Å), 2 Ir at 2.59 Å, 2 Pt at 2.62 Å and 6 Al (4 at 2.99, 1 at 3.00 and 1 at 3.06 Å)", "Fe1": "4 Ti at 2.59 Å, 4 Al at 2.60 Å, 4 Ir at 2.99 Å and 2 Pt at 3.03 Å", "Fe2": "4 Al at 2.61 Å, 4 Ti at 2.62 Å, 4 Pt at 2.99 Å and 2 Ir at 3.03 Å", "Ir": "4 Ti at 2.59 Å, 4 Al at 2.60 Å and 6 Fe (4 at 2.99 and 2 at 3.03 Å)", "Pt": "4 Al at 2.61 Å, 4 Ti at 2.62 Å and 6 Fe (4 at 2.99 and 2 at 3.03 Å)", "Al": "4 Fe (2 at 2.60 and 2 at 2.61 Å), 2 Ir at 2.60 Å, 2 Pt at 2.61 Å and 6 Ti (4 at 2.99, 1 at 3.00 and 1 at 3.06 Å)"}, "lowest_mixture_of_other_formulas": [{"formula": "TiFeIrAl", "space_group": "F-43m", "share_of_atoms": 0.5, "formation_energy_eV_per_atom": -0.789, "structure_is_from": "Alexandria"}, {"formula": "TiPtAl", "space_group": "P-62c", "share_of_atoms": 0.375, "formation_energy_eV_per_atom": -0.994, "structure_is_by_analogy": true}, {"formula": "Fe", "share_of_atoms": 0.125}], "energy_above_that_mixture_meV_per_atom": 1}, "structure": {"cell": {"a": 4.228, "c": 6.066}, "sites": [["Ti", "2g", 0, 0.5, 0.2462], ["Fe", "1a", 0, 0, 0], ["Fe", "1c", 0.5, 0.5, 0.5], ["Ir", "1b", 0.5, 0.5, 0], ["Pt", "1d", 0, 0, 0.5], ["Al", "2g", 0, 0.5, 0.7513]], "relaxed_in": "r²SCAN", "before_relaxation": {"source": "a calculated one from the Open Quantum Materials Database", "space_group": "P-4m2", "cell": {"a": 4.249, "c": 6.021}, "sites": [["Ti", "2g", 0, 0.5, 0.2461], ["Fe", "1a", 0, 0, 0], ["Fe", "1c", 0.5, 0.5, 0.5], ["Ir", "1b", 0.5, 0.5, 0], ["Pt", "1d", 0, 0, 0.5], ["Al", "2g", 0, 0.5, 0.7514]]}}, "notes_on_the_results": {"notes": ["The formation energy is relative to ω-Ti (lower in r²SCAN than its usual form), ferromagnetic bcc Fe, fcc Ir, fcc Pt and fcc Al.", "In its magnetic order, a distortion shifts atoms by up to 0.01 Å, which is averaged out in the structure that is given.", "Its electrons could fill whole bands, but these overlap the next by at least 0.83 eV."]}, "run_times": {"relaxation_and_ground_state": ["The learned potential PET-OMat, first guess at the structure, which DFT may not use (8 atoms): 10 s on 4 vCPUs (AMD EPYC).", "r²SCAN single point, 13 runs (8 atoms): from 11 s (96 k-points, spin-polarised) to 47 s (810 k-points, spin-polarised) on 4 vCPUs (AMD EPYC), summing to 5.2 min.", "r²SCAN single point, 16 runs (spin-polarised): from 14 s (16 atoms, 200 k-points, light settings) to 1.9 min (32 atoms, 200 k-points) on 16 vCPUs (AMD EPYC), summing to 9.5 min.", "r²SCAN relaxation, 13 runs (spin-polarised): from 12 s (8 atoms, 810 k-points, 4 steps) to 2.0 min (32 atoms, 200 k-points, 4 steps) on 16 vCPUs (AMD EPYC), summing to 7.7 min.", "r²SCAN single point, 3 runs (8 atoms, spin-polarised, light settings): from 49 s (400 k-points) to 55 s (392 k-points) on 4 vCPUs (AMD EPYC), summing to 2.6 min.", "r²SCAN single point with band energies (32 atoms, 200 k-points, bands at 116 k-points, spin-polarised): 3.6 min on 16 vCPUs (AMD EPYC).", "r²SCAN single point with density of states (32 atoms, 54 k-points, 432-point k-mesh for the density of states, spin-polarised): 95 s on 16 vCPUs (AMD EPYC).", "r²SCAN+SOC single point with density of states (32 atoms, 54 k-points, 432-point k-mesh for the density of states): 4.4 min on 16 vCPUs (AMD EPYC).", "Together these used 7.7 vCPU-hours."]}}